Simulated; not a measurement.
{"formula": "Y2Bi2O", "space_group": "C2/m", "property": "plasma frequency and Fermi velocity", "method": {"name": "r²SCAN+rVV10", "program": "The DFT code and BoltzTraP2 26.3.1", "known_error": "In our tests on 28 metals, its plasma frequencies missed the measured ones by 13% in the median and were mostly too high, most of all in the magnets Fe and FeSn, at 1.7 and 2.6 times the measured."}, "notes": ["BoltzTraP2 interpolated the bands from 637 irreducible k-points. The sums over the Fermi surface are at 300 K, without spin–orbit coupling. The plasma frequency is Drude's, unscreened. All electrons are taken to have one mean free path λ, which isn't calculated. Correlations that make electrons heavier are left out."], "structure": {"cell": {"a": 13.228, "b": 4.113, "c": 11.199, "beta": 123.16}, "sites": [["Y", "4i", 0.0338, 0, 0.1951], ["Y", "4i", 0.1961, 0, 0.5804], ["Bi", "4i", 0.3612, 0, 0.936], ["Bi", "4i", 0.4489, 0, 0.3371], ["O", "4i", 0.2127, 0, 0.3935]], "relaxed_in": "r²SCAN+rVV10", "starting_structure": "a calculated one from the Alexandria database"}, "values": {"plasma_frequency_eV": 2.46, "rms_fermi_velocity_1e5_m_per_s": 5.37, "resistivity_times_mean_free_path_1e-16_ohm_m2": 46.6, "lowest_plasma_frequency_eV": 1.17, "highest_plasma_frequency_eV": 3.08, "resistivity_times_mean_free_path_along_best_axis_1e-16_ohm_m2": 32.7, "resistivity_times_mean_free_path_along_worst_axis_1e-16_ohm_m2": 161}, "ground_state": {"method": "r²SCAN+rVV10", "program": "dft", "energy_above_hull_meV_per_atom": 94, "magnetic_order": "none"}, "notes_on_the_results": {"notes": ["The plasma frequency is 3.08 eV along b, 2.71 at 5° from c and 1.17 at 5° from the normal to the bc plane, with a root mean square of 2.46. On their own k-mesh, these sums have 0.21 states per eV and atom at the Fermi level.", "The resistivity times λ is 32.7 × 10⁻¹⁶ Ω m² along b, 36.3 at 5° from c and 161 at 5° from the normal to the bc plane, with a harmonic mean of 46.6.", "The remaining notes are on the crystal's structure and ground state.", "Spin–orbit coupling takes the ground state's density of states at the Fermi level from 0.22 to 0.27 per eV per atom."]}, "run_times": {"this_property": ["r²SCAN+rVV10 single point with band energies, 5 runs (10 atoms, 180 k-points): from 11 s (bands at 88 k-points) to 20 s (bands at 320 k-points) on 16 vCPUs (AMD EPYC), summing to 82 s.", "BoltzTraP2, band interpolation and Boltzmann transport, 3 runs (10 atoms, 4 bands): from 4 s (88 irreducible k-points) to 5 s (637 irreducible k-points) on 4 vCPUs (AMD EPYC), summing to 13 s.", "Together these used 23 vCPU-minutes."]}}